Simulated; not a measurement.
{"formula": "YAgW2O8", "space_group": "C2/m", "property": "elastic stiffness", "method": {"name": "r²SCAN, from the stresses under strains of about 1% with the atoms relaxed, at 0 K", "program": "dft", "known_error": "In our tests of r²SCAN on semiconductors and insulators without moments, the bulk modulus was typically 6% from the measured one (167 crystals), and the shear modulus 4%, mostly too high (57)."}, "notes": ["The constants are the independent ones, in Voigt's notation, with x along a and y in the plane of a and b.", "The first three moduli are a polycrystal's, as Hill's means of Reuss's and Voigt's bounds, and they give the sound speeds and the Debye temperature. The hydrostatic bulk modulus is a single crystal's, in the limit of zero pressure. The minimum conductivity is Cahill's estimate of what vibrations alone would carry in the same solid fully disordered, at high temperature, and isn't the crystal's.", "An elastically stable crystal can still have unstable vibrations.", "The values leave out spin–orbit coupling.", "The remaining notes are on the crystal's structure and ground state.", "r²SCAN puts Cu's and Ag's filled d levels too high, so such a compound's gap is typically 0.8 to 1.5 eV too narrow, and can close."], "caution": "The crystal's structure or ground state is in some doubt; see the notes after the results.", "values": {"bulk_modulus_GPa": 115, "shear_modulus_GPa": 41.8, "young_modulus_GPa": 112, "poisson_ratio": 0.34, "elastically_stable": true, "elastic_constants_GPa": {"C11": 166, "C12": 75.8, "C13": 87.5, "C22": 173, "C23": 92.9, "C33": 193, "C44": 25.0, "C55": 57.4, "C66": 45.6, "C15": 11.8, "C25": 9.5, "C35": 3.2, "C46": 6.5}, "density_g_per_cm3": 7.55, "hydrostatic_bulk_modulus_GPa": 113, "bulk_modulus_bounds_GPa": [113, 116], "shear_modulus_bounds_GPa": [39.7, 44.0], "universal_anisotropy_index": 0.57, "bulk_over_shear_modulus": 2.74, "young_moduli_along_x_y_z_GPa": [117, 118, 127], "linear_compressibilities_along_x_y_z_per_TPa": [3.58, 3.2, 2.04], "longitudinal_sound_speed_km_per_s": 4.75, "transverse_sound_speed_km_per_s": 2.35, "mean_sound_speed_km_per_s": 2.64, "debye_temperature_K": 337, "minimum_lattice_thermal_conductivity_W_per_m_K": 0.97}, "structure": {"cell": {"a": 9.884, "b": 10.733, "c": 7.217, "beta": 127.24}, "sites": [["Ag", "4i", 0.1841, 0, 0.5166], ["Y", "4g", 0, 0.1941, 0], ["W", "4h", 0, 0.3334, 0.5], ["W", "4i", 0.2933, 0, 0.0301], ["O", "4i", 0.0596, 0, 0.8672], ["O", "4i", 0.4782, 0, 0.662], ["O", "8j", 0.0485, 0.2337, 0.3524], ["O", "8j", 0.1713, 0.3705, 0.0891], ["O", "8j", 0.2254, 0.3754, 0.7538]], "relaxed_in": "r²SCAN", "starting_structure": "a calculated one from the Materials Cloud three-dimensional crystals database, as copied in the data set Massive Atomic Diversity"}, "ground_state": {"method": "r²SCAN", "program": "dft", "energy_above_hull_meV_per_atom": 0, "magnetic_order": "none"}, "notes_on_the_results": {"notes": ["The remaining notes are on the crystal's structure and ground state.", "Learned potentials relaxed some other structures of this formula and put them higher, and DFT didn't calculate them, so one may still be lower."]}, "run_times": {"this_property": ["r²SCAN relaxation in a fixed cell for the elastic constants, 9 runs (24 atoms, 60 k-points): from 9 s (1 step) to 54 s (6 steps) on 16 vCPUs, summing to 4.6 min."]}}